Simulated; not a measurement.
{"what": "The passage of one Ca atom through monolayer 1H-WS₂ with O in place of one S of the upper face.", "series": ["Metals through monolayer 1H-WS₂ with O in place of one S of the upper face (the metal changes)", "Ca through openings in monolayer 1H-WS₂ (the opening changes)", "Ca through sheets with O in place of one chalcogen of the upper face (the sheet changes)"], "method": "Plane-wave PAW DFT in our DFT code, with a smooth cutoff about 540 eV, Gaussian smearing of 0.01 eV, a dipole correction and a search for lower electronic states at each minimum and top. Structures, and every value that names no other method, are from r²SCAN+rVV10 on Γ alone, at its own lattice constant. The values of HSE06+rVV10, rev-vdW-DF2, RPBE are single points at those structures, and not their own minima or saddles. HSE06's rVV10 has our DFT code's own fitted damping. RPBE has no dispersion. Each value under energies includes the change that r²SCAN+rVV10 gave on a Γ-centred 3×3 k-mesh. The periodic cell is neutral, with one guest, and the sheet free-standing, with no substrate, metal film or field. Energies are static, with no zero-point or thermal terms, and with collinear spin and no spin–orbit coupling.", "search": "The learned potential PET-MAD-S 1.6 proposed the structures: it dropped the atom on up to ten spots of each face (or of one, where they're alike) and put it at 16 random places in the sheet, all within 2.4 Å of the defect's middle, and relaxed 13 ways through, of which 3 had their minima relaxed in DFT. The minima and tops given here were then relaxed in r²SCAN+rVV10, with every atom free and the cell fixed, the tops by a climbing elastic band. The atom was also dropped into the widest channel in r²SCAN+rVV10 itself. The path is the lowest over all those hops, which may be joined through copies by symmetry. Hops that looked far lower than the highest weren't climbed. No path was tried on which the atom stays behind in place of one of the sheet's, so a lower route may exist. The landings and the path were chosen on the coarser k-mesh. In choosing the deepest minimum, one more within 0.15 eV of the lowest was also compared on the finer one.", "lab_check": "The barriers are unchecked, as we found no measured one for a metal's passage through a known opening. Against related measurements, mostly on supported sheets or bulk crystals, r²SCAN+rVV10 missed two of our marks. Taking a top under the free atom's energy plus 0.3 eV as passable, it gave 4 of 5 reported outcomes (3 of them inferred with DFT's help), but not the only one that was blocked, Au at bilayer silica. For K on graphene it gave a binding 46% (0.46 eV) stronger, and a height just over 7% lower, than those on graphite, against marks of 25% and 7%. It met our marks on 6 bond lengths in graphene's holes (1.2% off on average; 4 are EXAFS fits of N-doped carbon powders) and on adatoms' sites and magnetism (5 of 6 right, but not Co's site).", "known_errors": "The search can miss a lower path or minimum. A second one, with other random starts and twice the effort, moved 5 of 58 random cases' barriers by over 0.1 eV: one down by 0.4 eV (53%), and four up by 8 to 14%. Another learned potential led DFT to a barrier over 0.1 eV lower in 2 of 27 (by 4 to 5%), and to such a deeper minimum in 1 of 28 (by 7% of its binding). Cells about twice as large moved 10 barriers by 0.05 eV on average (1.5% of their mean, but 45% of the smallest), and their binding energies by up to 7%, though the cases that depend most on the k-mesh weren't among them. In 4 cases VASP, on the same structures, differed by up to 0.02 eV in the barrier (at most 8%) and up to 0.13 eV in the binding energy (29% of that one).", "definitions": "A minimum counts if the guest has pulled none of the sheet's atoms from its place and lies within 3.2 Å of the defect's axis, or else only where no other was found. A landing is the lowest such one that an atom dropped from that side relaxed into, which can lie within the sheet, or at which the proposed paths stopped at over 2.1 Å from the middle on that side, if the way from there has the same top. A barrier is the path's top over that landing, so it leaves out the energy to get away again afterwards. The binding energy is the free atom's and the empty sheet's, less that of the deepest minimum that counts, which needn't lie on the path. A height is over the sheet's middle plane, as that lies about the atom. The solid metal is fcc Ca.", "empty_sheet": {"cell": "W27S53O1", "unstrained_lattice_constant_A": 3.17, "faces_are_alike": false, "widest_straight_channel_radius_to_the_nuclei_A": 1.78, "cell_moment_muB": {"r²SCAN+rVV10": 0.0, "HSE06+rVV10": 0.0, "rev-vdW-DF2": 0.0, "RPBE": 0.0}, "highest_filled_and_lowest_empty_level_from_the_upper_vacuum_eV": {"r²SCAN+rVV10": [-5.95, -4.04], "HSE06+rVV10": [-6.23, -3.89]}, "about": "This is the lowest form that was found from starts near the plain cut. One whose atoms have hopped to other sites could be lower.", "largest_move_as_the_opening_relaxed_A": 0.17}, "free_atom_moment_muB": {"r²SCAN+rVV10": 0.0, "HSE06+rVV10": 0.0, "rev-vdW-DF2": 0.0, "RPBE": 0.0}, "outcome": "In r²SCAN+rVV10 the cell's moment is 2 μB at the upper landing and 0 at the top, so the barrier assumes that the spin changes freely on the way.", "energies": {"barrier_from_above_eV": {"r²SCAN+rVV10": 7.22, "HSE06+rVV10": 7.03, "rev-vdW-DF2": 7.14, "RPBE": 7.45}, "barrier_from_below_eV": {"r²SCAN+rVV10": 6.43, "HSE06+rVV10": 6.28, "rev-vdW-DF2": 6.37, "RPBE": 6.83}, "binding_energy_eV": {"r²SCAN+rVV10": 1.99, "HSE06+rVV10": 1.69, "rev-vdW-DF2": 1.62, "RPBE": 0.88}, "top_over_the_free_atom_eV": {"r²SCAN+rVV10": 5.24, "HSE06+rVV10": 5.34, "rev-vdW-DF2": 5.52, "RPBE": 6.57}, "deepest_minimum_over_the_solid_metal_eV": {"r²SCAN+rVV10": 0.25}, "top_over_the_solid_metal_eV": {"r²SCAN+rVV10": 7.47}, "deepest_minimum_over_an_adatom_on_the_perfect_sheet_eV": {"r²SCAN+rVV10": -0.77, "HSE06+rVV10": -0.73, "rev-vdW-DF2": -0.76, "RPBE": -0.63}, "top_over_an_adatom_on_the_perfect_sheet_eV": {"r²SCAN+rVV10": 6.45, "HSE06+rVV10": 6.3, "rev-vdW-DF2": 6.38, "RPBE": 6.82}}, "agreement": {"barrier_from_above": "The 4 functionals span 0.42 eV (6% of r²SCAN+rVV10's value), and agree on the sign.", "binding_energy": "The 4 functionals span 1.11 eV (56% of r²SCAN+rVV10's value), and agree on the sign.", "top_over_the_free_atom": "The 4 functionals span 1.33 eV (25% of r²SCAN+rVV10's value), and agree on the sign."}, "rates": {"about": "log₁₀ of the passages a second of an atom at the upper landing, by Arrhenius's law with an assumed, and not calculated, attempt frequency of 10¹³ per second. It leaves out getting away on the far side, and the atom's leaving by easier ways.", "at_100_C": {"r²SCAN+rVV10": -84.5, "HSE06+rVV10": -81.9, "rev-vdW-DF2": -83.4, "RPBE": -87.6, "spread_in_decades": 5.7}, "at_400_C": {"r²SCAN+rVV10": -41.1, "HSE06+rVV10": -39.6, "rev-vdW-DF2": -40.5, "RPBE": -42.8, "spread_in_decades": 3.1}}, "landing_from_above": {"height_A": 3.1, "nearest_neighbours_A": {"O": [2.17], "S": [2.88, 2.89], "W": [3.3]}, "guest_hirshfeld_moment_muB": 0.48, "guest_bader_charge_e": 1.26, "largest_move_of_a_sheet_atom_A": 0.04, "cell_moment_muB": {"r²SCAN+rVV10": 2.0, "HSE06+rVV10": 2.0, "rev-vdW-DF2": 0.0, "RPBE": 0.0}, "about_the_moments": "On the finer k-mesh r²SCAN+rVV10 gives the cell 0.44 μB, so these moments, and the splitting of any levels, come partly from the coarser one.", "highest_filled_and_lowest_empty_level_from_the_upper_vacuum_eV": {"r²SCAN+rVV10": [-3.65, -3.57], "HSE06+rVV10": [-3.73, -3.46]}}, "landing_from_below": {"height_A": -3.63, "nearest_neighbours_A": {"S": [2.77, 2.77, 2.81]}, "guest_hirshfeld_moment_muB": 0.67, "guest_bader_charge_e": 1.05, "largest_move_of_a_sheet_atom_A": 0.06, "cell_moment_muB": {"r²SCAN+rVV10": 0.0, "HSE06+rVV10": 0.0, "rev-vdW-DF2": 0.0, "RPBE": 0.0}, "about_the_moments": "On the finer k-mesh r²SCAN+rVV10 gives the cell 0.44 μB, so these moments, and the splitting of any levels, come partly from the coarser one.", "highest_filled_and_lowest_empty_level_from_the_upper_vacuum_eV": {"r²SCAN+rVV10": [-4.16, -4.07], "HSE06+rVV10": [-4.22, -3.93]}}, "top_of_the_path": {"height_A": -0.23, "nearest_neighbours_A": {"O": [2.06], "W": [2.34, 2.82, 2.82, 3.32, 3.32], "S": [2.44, 2.8, 2.81]}, "guest_hirshfeld_moment_muB": 0.0, "guest_bader_charge_e": 1.22, "sheet_bonds_opened": ["O–W from 2.06 to 4.08 Å", "S–W from 2.41 to 4.55 Å"], "sheet_bonds_made": ["S–W from 4.07 to 2.46 Å", "S–W from 4.02 to 2.48 Å"], "largest_move_of_a_sheet_atom_A": 1.72, "cell_moment_muB": {"r²SCAN+rVV10": 0.0, "HSE06+rVV10": 0.0, "rev-vdW-DF2": 0.0, "RPBE": 0.0}, "highest_filled_and_lowest_empty_level_from_the_upper_vacuum_eV": {"r²SCAN+rVV10": [-5.37, -4.68], "HSE06+rVV10": [-5.63, -4.52]}, "energy_of_bending_the_sheet_alone_eV": 8.2}, "path": {"about": "From above to below, in r²SCAN+rVV10, without the finer mesh. Energies count from the landing from above, and the images' include the smearing's entropy.", "steps": [{"minimum_eV": 0.0, "height_A": 3.1, "nearest_neighbours_A": {"O": [2.17], "S": [2.88, 2.89], "W": [3.3]}}, {"hop": "not climbed, as it looked far lower than the highest"}, {"minimum_eV": 0.01, "height_A": 3.09, "nearest_neighbours_A": {"O": [2.15], "S": [2.87, 2.93], "W": [3.46, 3.52]}}, {"hop": "climbed", "top_eV": 7.3, "images_height_A": [3.09, 2.77, 2.16, 1.01, -0.23, -1.27, -2.24, -3.05, -3.63], "images_eV": [0.01, -0.01, 3.18, 6.4, 7.3, 6.62, 4.83, 1.51, 0.79], "images_cell_moment_muB": [2.0, 0.0, 0.0, 0.0, 0.0, 0.0, 2.0, 0.0, 0.0]}, {"minimum_eV": 0.79, "height_A": -3.63, "nearest_neighbours_A": {"S": [2.77, 2.77, 2.81]}}], "crosses_this_far_from_the_axis_A": 1.2, "higher_paths_tops_eV": [8.28, 8.47]}, "structures": {"about": "Cartesian positions in Å, from r²SCAN+rVV10, of the guest and of 24 of the sheet's atoms about its way.", "cell": [[14.265, 8.236, 0.0], [-14.265, 8.236, 0.0], [0.0, 0.0, 17.0]], "empty": ["W 3.15 -1.82 -0.02", "W 1.52 0.88 -0.08", "S 3.10 0.01 1.53", "S 3.17 0.01 -1.59", "S -4.74 2.74 1.57", "S -4.76 2.75 -1.55", "W -1.52 0.88 -0.08", "O 0.00 0.00 1.01", "S 0.00 0.00 -1.73", "W -3.16 3.64 0.00", "S -1.55 2.68 1.53", "S -1.60 2.74 -1.59", "W 0.00 3.64 -0.02", "S 1.55 2.68 1.53", "S 1.60 2.74 -1.59", "W -3.15 -1.82 -0.02", "S -1.54 -2.68 1.53", "S -1.57 -2.75 -1.59", "W 0.00 -1.76 -0.08", "S 1.54 -2.68 1.53", "S 1.57 -2.75 -1.59", "W -4.74 0.92 0.00", "S -3.10 0.01 1.53", "S -3.17 0.01 -1.59"], "landing_from_above": ["Ca -0.68 0.38 3.04", "W 3.15 -1.82 -0.03", "W 1.55 0.90 -0.09", "S 3.10 0.00 1.53", "S 3.18 0.01 -1.60", "S -4.76 2.75 1.58", "S -4.77 2.75 -1.56", "W -1.54 0.89 -0.10", "O 0.01 -0.01 1.02", "S 0.00 0.00 -1.71", "W -3.18 3.64 0.00", "S -1.55 2.69 1.54", "S -1.60 2.76 -1.58", "W 0.02 3.64 -0.02", "S 1.55 2.67 1.55", "S 1.60 2.75 -1.59", "W -3.14 -1.83 -0.02", "S -1.54 -2.68 1.55", "S -1.58 -2.76 -1.59", "W 0.00 -1.79 -0.09", "S 1.55 -2.68 1.53", "S 1.58 -2.76 -1.60", "W -4.75 0.94 0.00", "S -3.10 0.00 1.54", "S -3.19 0.01 -1.58"], "landing_from_below": ["Ca -1.72 0.99 -3.71", "W 3.15 -1.82 -0.03", "W 1.54 0.90 -0.09", "S 3.09 0.01 1.53", "S 3.19 0.01 -1.59", "S -4.75 2.74 1.57", "S -4.78 2.76 -1.57", "W -1.52 0.88 -0.11", "O 0.00 0.00 0.96", "S 0.04 -0.02 -1.77", "W -3.19 3.65 -0.01", "S -1.56 2.67 1.50", "S -1.60 2.78 -1.59", "W 0.02 3.64 -0.03", "S 1.56 2.68 1.53", "S 1.62 2.75 -1.60", "W -3.14 -1.84 -0.03", "S -1.54 -2.69 1.53", "S -1.57 -2.78 -1.60", "W -0.01 -1.78 -0.09", "S 1.54 -2.68 1.53", "S 1.58 -2.77 -1.59", "W -4.76 0.93 -0.01", "S -3.09 0.01 1.50", "S -3.21 -0.01 -1.59"], "top_of_the_path": ["Ca -1.00 0.58 -0.31", "W 3.30 -1.90 -0.07", "W 1.81 0.76 -0.17", "S 3.26 -0.09 1.51", "S 3.42 -0.09 -1.67", "S -4.69 2.71 1.55", "S -4.71 2.72 -1.46", "W -3.01 1.74 0.04", "O 0.44 -0.26 0.91", "S 0.52 -0.30 -2.01", "W -3.16 4.17 0.04", "S -1.62 2.93 1.57", "S -1.67 2.99 -1.57", "W 0.04 3.72 -0.02", "S 1.55 2.57 1.47", "S 1.60 2.70 -1.61", "W -3.20 -1.89 -0.02", "S -1.45 -2.63 1.47", "S -1.54 -2.73 -1.61", "W 0.25 -1.95 -0.17", "S 1.71 -2.78 1.51", "S 1.78 -2.92 -1.67", "W -5.19 0.66 0.04", "S -3.35 -0.07 1.57", "S -3.43 -0.05 -1.57"]}, "run_times": ["relaxation with r²SCAN+rVV10 in our DFT code (3 atoms): 5 s on 8 vCPUs (AMD EPYC).", "starting structures, relaxed by the learned potential PET-MAD-S 1.6 (81 atoms): 51 s on 4 vCPUs (AMD EPYC).", "r²SCAN+rVV10 relaxations in our DFT code, with searches for lower electronic states, 12 runs (81 to 82 atoms): 87 to 1,487 s each on 16 vCPUs (AMD EPYC, AMD EPYC 9755, Intel Xeon).", "a search for resting places and paths, by the learned potential PET-MAD-S 1.6 (82 atoms): 1,247 s on 8 vCPUs (Intel Xeon).", "r²SCAN+rVV10 climbing elastic band in our DFT code, with a search for lower electronic states at its top, 3 runs (82 atoms): 2,786 to 3,817 s each on 16 vCPUs (AMD EPYC, Intel Xeon).", "single points in our DFT code, with searches for lower electronic states, by r²SCAN+rVV10, rev-vdW-DF2, RPBE, 6 runs (1 to 82 atoms): 111 to 3,143 s each on 16 vCPUs (AMD EPYC, Intel Xeon, Intel Xeon 6975P-C).", "HSE06+rVV10 single point in our DFT code, started from r²SCAN+rVV10's, with searches for lower electronic states, 4 runs (1 to 82 atoms): 17 to 83 s each on one H100.", "single points in our DFT code, with searches for lower electronic states, by r²SCAN+rVV10 (81 atoms): 212 s on 16 vCPUs (Intel Xeon).", "HSE06+rVV10 single point in our DFT code, started from r²SCAN+rVV10's, with searches for lower electronic states (81 atoms): 33 s on one H200.", "r²SCAN+rVV10 relaxation of the solid metal in our DFT code (1 atoms): 45 s on 8 vCPUs (AMD EPYC 9755)."]}